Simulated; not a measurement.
{"formula": "CsRbUO4", "space_group": "I4mm", "property": "band gap", "method": {"name": "HSE06, without phonons or spin–orbit coupling, but for the values that name the coupling", "program": "dft", "known_error": "In our three tests on gaps that end in an empty f level, HSE06 without spin–orbit coupling lay 0 to 1.1 eV above the measured optical gap."}, "notes": ["The change that spin–orbit coupling makes to the gap is from HSE06 made self-consistent with it.", "Coordinates of k are in the reciprocal axes of the conventional cell."], "structure": {"cell": {"a": 4.383, "c": 14.568}, "sites": [["Cs", "2a", 0, 0, 0], ["Rb", "2a", 0, 0, 0.3067], ["U", "2a", 0, 0, 0.6601], ["O", "2a", 0, 0, 0.5278], ["O", "2a", 0, 0, 0.7923], ["O", "4b", 0, 0.5, 0.1613]], "relaxed_in": "r²SCAN", "starting_structure": "a calculated one from the Alexandria database"}, "values": {"band_gap_eV": 3.72, "gap_type": "indirect", "valence_top_at": "zone-boundary point k = (0, 0, 1)", "conduction_bottom_at": "zone-boundary point k = (0.5, 0.5, 0)", "least_direct_gap_eV": 3.88, "least_direct_gap_at": "zone-boundary point k = (0, 0, 1)", "band_gap_with_spin_orbit_eV": 3.05, "least_direct_gap_with_spin_orbit_eV": 3.5}, "ground_state": {"method": "r²SCAN", "program": "dft", "energy_above_hull_meV_per_atom": 5, "band_gap_eV": 2.11, "band_gap_with_spin_orbit_eV": 1.57, "magnetic_order": "none"}, "run_times": {"this_property": ["HSE06 single point with band energies (7 atoms, 64 k-points, bands at 2 k-points): 20 s on 16 vCPUs (Intel Xeon).", "HSE06 single point (7 atoms, 32 k-points): 13 s on 16 vCPUs (Intel Xeon).", "HSE06+SOC single point (7 atoms, 32 k-points): 1.7 min on 16 vCPUs (Intel Xeon).", "Together these used 35 vCPU-minutes."]}}